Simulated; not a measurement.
{"formula": "Zr2NbAl", "space_group": "P4/mmm", "property": "optical response and colour of a metal", "method": {"name": "r²SCAN", "program": "dft", "known_error": "In our tests on 21 metals, its reflectance near 633 nm missed the measured one by 4 percentage points in the median, but by 19 to 28 in copper, TiN and AuAl₂, and in an earlier test by 38 in VN."}, "notes": ["The spectrum is that of independent particles, without local fields or spin–orbit coupling. The free electrons' damping isn't calculated, but taken as 0.1 eV. The transitions between bands are smeared by 0.1 eV, and their lifetimes, which would smooth peaks and dips, are left out.", "A reflectance is a flat surface's at normal incidence, and the colour is that of its mirror reflection in daylight. They and ε are means over polarisations. The film is free-standing and has that mean ε, and the sunlight is AM1.5G. The sphere is far smaller than the wavelength, and a value for a range is a mean over photon energy. The dip is the lowest clear local minimum from 390 to 750 nm, and its place is only rough.", "The lowest plasmon is taken as the first energy at which ε₁ rises through zero with an ε₂ under 2, or under 5 if that zero is sharp. The strongest peak of energy loss can lie far higher. Over 8 eV ε₁ often grazes zero, so the plasmon can be many eV wide, and another zero could have counted. Its energy hasn't been tested against measurement."], "caution": "The crystal's structure or ground state is in some doubt; see the notes after the results.", "values": {"unscreened_plasma_energy_of_free_electrons_eV": 4.6, "least_unscreened_plasma_energy_over_polarisations_eV": 2.94, "polarisation_of_plasmon_and_onset": "across c", "lowest_plasmon_eV": 17.2, "interband_onset_eV": null, "reflectance_percent": {"450 nm": 60, "550 nm": 52, "633 nm": 52, "650 nm": 53}, "permittivity_at_633_nm": {"ε1": 3.1, "ε2": 20}, "dip_in_reflectance": {"wavelength_nm": 610, "reflectance_percent": 50}, "interband_ε2": {"0.5 eV": 53, "0.75 eV": 37, "1 eV": 28, "1.25 eV": 24, "1.5 eV": 23, "2 eV": 20, "3 eV": 18, "5 eV": 9.1}, "colour_CIELAB": {"L*": 77, "a*": 1, "b*": -6, "C*": 6}, "sunlight_absorbed_by_an_opaque_piece_percent": 41, "daylight_through_a_10_nm_film_percent": 20, "width_of_hyperbolic_range_eV": 0.0, "absorption_of_a_small_sphere_in_water_um2_per_um3": {"400 to 700 nm": 12, "700 to 1350 nm": 5.4}, "mean_interband_ε2_from_800_to_2500_nm": 31}, "structure": {"cell": {"a": 3.508, "c": 6.484}, "sites": [["Zr", "2g", 0, 0, 0.2467], ["Nb", "1c", 0.5, 0.5, 0], ["Al", "1d", 0.5, 0.5, 0.5]], "relaxed_in": "r²SCAN", "starting_structure": "a calculated one from the Alexandria database"}, "ground_state": {"method": "r²SCAN", "program": "dft", "energy_above_hull_meV_per_atom": 80, "magnetic_order": "none"}, "notes_on_the_results": {"notes": ["The free electrons' plasma energy is 4.60 eV (5.2 across c and 2.9 along c). The plasmon is given for light polarised across c, where the crystal conducts best. That polarisation's ε₁ first rises through zero at 1.66 eV, but with an ε₂ of 19 that is too damped to count as a plasmon. The lowest zero that is sharp, or has little loss, is the plasmon at 17.20 eV.", "Up to 8 eV, the mean ε₂ of the transitions between bands has a local peak of 28 at 2.6 eV. For light polarised across c, the ε₂ of the transitions between bands is already over 1 at 0.3 eV, the lowest energy that is looked at, so no onset is given. A clear window, in which it stays under 1 just above the plasmon, is looked for only where the plasmon lies under 5 eV.", "At 633 nm, depending on the polarisation, it reflects 50% across c and 54% along c, a contrast of 3 points by the unrounded values.", "The absorption of a small sphere of it in water has no strong, clear peak between 0.5 and 5 eV, but rises to 59 μm² per μm³ by 5 eV. The sphere's plasmon needs ε₁ near −3.5 and a small ε₂.", "From 0.99 eV to 1.66 eV, ε₁ is negative for one polarisation and positive for another, and that is the widest of several such stretches. But to count as hyperbolic it has to be larger in size than ε₂ in both, and no such range is 0.05 eV wide. Within that stretch it comes nearest at 1.24 eV, where ε is −9.9 + 27i across c and 10 + 23i along c.", "The remaining notes are on the crystal's structure and ground state.", "Another structure of this formula, one built by analogy with a form of Ti₂NbAl, in space group Cmcm, lies 29 meV per atom below the crystal."]}, "run_times": {"this_property": ["r²SCAN single point with independent-particle optics (4 atoms, 720 k-points, 180-point k-mesh for the optics, 60 bands, k·p interpolation between the k-points): 48 s on 4 vCPUs (Intel Xeon)."]}}